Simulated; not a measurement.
{"material": "amorphous In₅₇Ga₃₃Al₁₀ oxide", "nominal_atomic_percent": {"Al": 4.0, "Ga": 13.2, "In": 22.8, "O": 60.0}, "how_its_cells_were_made": "The learned potential PET-MAD-S 1.6 cooled 6 melts of about 100 atoms (starting temperature 3100 to 3400 K) at 68 to 75 K/ps, with its pressure corrected to DFT's, to 45% of their starting temperature, and then to 300 K in a few ps. VASP, in r²SCAN+rVV10 without spin, then relaxed each glass's atoms and volume at 0 K. Springs kept the hot anions from pairing. So fast a quench leaves more disorder than a real glass has, and the composition may really crystallise or unmix.", "cell": "Number 5 of 6. One cell's values scatter about the glass's.", "atoms_in_the_cell": {"Al": 4, "Ga": 13, "In": 23, "O": 60}, "structure": {"method": "A learned potential's quench, last relaxed in r²SCAN+rVV10 by our DFT code.", "cubic_cell_side_angstrom": 10.919, "positions_angstrom": {"Al": [[4.72, 8.64, 2.48], [2.55, 5.83, 0.28], [0.74, 1.89, 3.37], [1.22, 0.5, 0.5]], "Ga": [[9.82, 7.48, 7.6], [5.8, 0.69, 2.65], [0.11, 9.8, 9.16], [7.8, 9.44, 1.68], [5.62, 3.15, 7.52], [2.57, 3.88, 7.41], [9.6, 7.34, 10.71], [6.28, 6.76, 0.42], [9.08, 1.1, 10.75], [8.16, 4.22, 0.4], [3.37, 1.2, 9.07], [0.7, 8.8, 5.58], [8.41, 4.07, 7.05]], "In": [[4.23, 8.71, 6.09], [9.25, 0.07, 4.23], [5.25, 3.91, 1.8], [1.43, 8.38, 1.43], [0.03, 5.09, 1.89], [2.38, 6.67, 4.01], [5.79, 6.24, 4.1], [10.62, 4.69, 9.19], [9.61, 7.52, 3.56], [4.05, 8.88, 9.64], [6.35, 1.17, 10.36], [5.47, 6.21, 7.93], [8.24, 3.21, 3.66], [9.0, 1.13, 7.52], [1.48, 0.6, 6.6], [7.49, 8.58, 5.89], [3.42, 3.2, 4.58], [7.45, 9.22, 9.44], [0.03, 5.1, 5.68], [2.62, 10.51, 3.67], [1.81, 7.09, 8.19], [6.13, 0.83, 5.62], [2.42, 3.1, 1.03]], "O": [[2.12, 6.41, 1.89], [10.79, 6.94, 9.27], [3.74, 2.76, 2.62], [9.52, 9.11, 10.01], [3.9, 5.27, 4.2], [3.76, 4.58, 0.39], [2.62, 1.41, 10.78], [6.51, 4.96, 0.49], [5.69, 10.06, 10.13], [8.21, 10.7, 6.0], [5.27, 7.08, 1.89], [5.84, 9.87, 6.5], [9.19, 9.45, 2.86], [5.06, 1.98, 8.93], [1.49, 7.0, 5.95], [10.78, 1.46, 0.04], [1.1, 9.79, 10.78], [1.55, 5.04, 8.34], [7.54, 7.49, 4.01], [1.95, 1.53, 4.65], [0.09, 10.56, 5.29], [1.08, 3.41, 2.59], [2.48, 9.81, 5.75], [9.74, 5.64, 7.3], [7.78, 7.93, 0.52], [5.73, 1.87, 1.26], [8.02, 2.61, 10.53], [6.46, 4.33, 3.46], [3.78, 7.67, 7.84], [4.61, 0.28, 4.0], [4.79, 2.43, 5.98], [9.1, 5.5, 10.42], [3.28, 9.41, 1.82], [10.89, 0.4, 8.13], [1.28, 0.57, 2.26], [9.7, 3.12, 8.03], [6.1, 9.75, 2.33], [6.84, 4.62, 7.83], [9.96, 1.9, 3.73], [5.74, 7.36, 9.68], [1.8, 4.02, 5.74], [2.36, 2.1, 7.81], [8.09, 0.36, 9.21], [5.85, 7.09, 6.09], [0.48, 8.72, 7.64], [7.23, 1.27, 3.78], [9.79, 8.01, 5.66], [9.04, 4.15, 5.31], [7.31, 2.28, 6.85], [2.63, 7.36, 10.3], [4.26, 4.5, 7.72], [10.44, 7.25, 1.44], [8.07, 8.05, 7.85], [0.06, 5.95, 3.8], [4.18, 8.05, 4.08], [1.08, 4.72, 0.07], [1.22, 8.57, 3.62], [3.02, 10.4, 8.64], [9.06, 4.21, 2.0], [7.93, 0.15, 0.89]]}}, "density": {"method": "The volume that VASP's r²SCAN+rVV10 gave after the learned potential's quench.", "known_error": "It was 4% from the measured density (root mean square) in 45 oxide glasses and dense films.", "g_per_cm3": 5.89}, "thermal_conductivity": {"method": "Calculated by the harmonic theory of Allen and Feldman, in r²SCAN+rVV10 without spin, by our plane-wave PAW DFT code. That relaxed the cell's atoms again at its volume, to 0.003 eV/Å, and found its force constants by perturbation theory, at 500 eV and Γ. They were interpolated to 4×4×4 wavevectors, with the long-ranged forces of the Born charges. A mode's diffusivity sums its couplings to the others by the heat flux, and we gave that sum's delta function a Gaussian's standard deviation of 1 meV, which is four spacings of the lower half of the modes. The modes have Bose–Einstein statistics, and the structure is frozen at every temperature. Anharmonicity, the long free paths of sound waves, any electrons' heat and a film's interfaces are left out.", "known_error": "It usually reads low, and it failed its check on films. For about 55 bulk oxide glasses at room temperature, it gave a median 0.8 of the measured value, and 0.65 to 1.1 for eight in ten. About a quarter of those were measured as diffusivities, which we multiplied by our own heat capacities. For 19 oxide and nitride films the median was 0.8 too, but that range was 0.5 to 1.6, and it predicted the changes between one laboratory's films no better than assuming none. In–Zn and In–Ga–Zn oxides read 0.45 to 0.75, and no oxide of Hf or Zr could be checked. Other temperatures are nearly unchecked, and the cold values can be much lower still, as Si₃N₄'s was at 100 K.", "at_300_k_w_per_m_k": 0.753, "along_x_y_and_z_at_300_k_w_per_m_k": [0.778, 0.755, 0.725], "by_temperature_w_per_m_k": {"100 K": 0.432, "150 K": 0.563, "200 K": 0.651, "250 K": 0.711, "300 K": 0.753, "400 K": 0.804, "500 K": 0.832, "600 K": 0.848}}, "dielectric_response": {"method": "Perturbation theory in r²SCAN+rVV10 by our DFT code, on a shifted 2×2×2 mesh, with the ions' part from the harmonic modes at Γ. One soft mode can dominate that part in a cell.", "known_error": "These weren't themselves checked against measurements. In 356 oxide cells both constants were a median 2% above those of a method in VASP, whose static constant erred by about 25% against measured oxides. That one was 1.6 to 1.8 times too high for five of nine films with much La or Zr, and only 0.4 to 0.6 of the four highest measured constants, those of Nb₂O₅, SrTa₂O₆, LaLuO₃ and a bismuth borate.", "electronic_dielectric_constant": 3.96, "static_dielectric_constant": 12.8, "mean_born_charges_e": {"Al": 2.7, "Ga": 2.92, "In": 3.24, "O": -2.06}}, "run_times": ["r²SCAN+rVV10 relaxation, perturbation theory with a field and Allen–Feldman sums in our DFT code (100 atoms): 623 s on 16 vCPUs (AMD EPYC)."]}